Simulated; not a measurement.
{"formula": "HgI", "space_group": "I4/mmm", "property": "point defect", "of": {"defect": "Hg vacancy"}, "method": {"name": "r²SCAN+rVV10 supercell at one k-point, searched from several starting structures in PBEsol, corrected for its size, and set against HSE06's band edges", "program": "VASP 6.6.1, with our DFT code for the band edges and the permittivity, and pydefect 0.10.1 for the correction"}, "notes": ["Charges from +2 to −4 were calculated, in a supercell of 48 atoms whose images lie 11.9 Å apart. There, at one mean-value k-point, away from Γ, VASP relaxed 21 defect structures with PBEsol, and then, with r²SCAN+rVV10, the best at each charge that the defect held. A relaxation stops, often at its first step in the second functional, once it is predicted to gain under 4 meV more in the first or 8 meV in the second, and that gain is counted. One that runs out of steps may have up to 50 meV left. The size correction (after Kumagai and Oba) uses a static permittivity of 17.6 to 19.0 by axis.", "Only the nearest neighbours are listed, so longer bonds may be left out."], "caution": "Some of these results are doubtful; see the notes after them.", "structure": {"cell": {"a": 4.89, "c": 11.753}, "sites": [["Hg", "4e", 0, 0, 0.1111], ["I", "4e", 0, 0, 0.3467]], "relaxed_in": "r²SCAN+rVV10", "starting_structure": "a measured one from the Crystallography Open Database"}, "values": {"stable_charges": null, "transition_levels": null, "formation_energy_with_fermi_level_at_valence_band_top_eV": null, "formation_energy_with_fermi_level_in_mid_gap_eV": null}, "ground_state": {"method": "r²SCAN+rVV10", "program": "our DFT code", "energy_above_hull_meV_per_atom": 0, "magnetic_order": "none"}, "notes_on_the_results": {"notes": ["The band edges are HSE06's, by our DFT code, 2.2 eV apart. Aligned by the mean electrostatic potential, HSE06's valence-band top lies 0.23 eV below r²SCAN+rVV10's, and its conduction-band bottom 0.27 eV above r²SCAN+rVV10's, whose gap is 1.69 eV with the supercell's settings. These values leave out spin–orbit coupling, which narrows the ground state's gap by 0.06 eV. Unless it is said below, a deep level stays put while those edges move, so its depth changes by that edge's shift.", "The defect's levels aren't settled, since at a charge of +2 the whole cell rearranged. Started from the same rearrangement, the perfect supercell gains nothing that matters in PBEsol, so the rearrangement is the defect's own, and reaches too far for this cell.", "The study goes on without counting those runs of the defect, so none of the numbers below is settled. That leaves no calculated state at a charge of +2, though one there may be stable. It may lie far lower, so any formation energy below may be far too high, and any charge beyond those that were calculated is a guess. As the Fermi level rises through the gap, the defect's charge goes from 0 to −2. (0/−2) lies 1.14 eV above the valence-band top and 1.04 eV below the conduction-band bottom. It takes more than one electron at once (negative U), and there the charge −1 lies 0.11 eV higher.", "At a charge of 0, one I atom nearby moves 3.1 Å, into the empty site, and then has 1 Hg at 2.63 Å. At a charge of −2, one Hg atom nearby moves 1.4 Å, to lie between two empty sites, and then has 10 I at 3.81 to 4.10 Å.", "Formation energy, not settled: 1.47 eV with the Fermi level in mid-gap (1.47 eV at the valence-band top and −0.61 eV at the conduction-band bottom), with a chemical potential, counted from the element at 0 K, of 0.00 eV for Hg, in equilibrium with elemental Hg. By these energies the crystal can't form from I₂ at 1000 K and 1 bar (−1.06 eV for I), so the growth that needs the least of that gas is taken, whether or not it is the best. Where the energy is below zero, the defect would form until it had moved the Fermi level.", "At a charge of −1 the defect can capture an electron from the conduction-band bottom, which frees 1.15 eV. Its luminescence isn't settled, since its levels aren't, so these numbers are only for information. The atoms then move, by 19.3 amu^½ Å in mass-weighted distance, and give 0.90 eV to phonons, so the emission peaks at 0.26 eV. Of that relaxation, 0.14 eV is the correction for the cell's size, mostly for the ions' polarisation beyond it. The motion and its forces are only those within the cell. By the forces that set off that motion, the phonons' mean energy is 8 meV, and so the Huang–Rhys factor is 117. That makes the band 0.20 eV wide at half its height in the cold, and 0.51 eV at 300 K. The two states' parabolas cross 0.02 eV up, which is the classical barrier to capture without light. Any error in HSE06's gap passes into these energies. This capture is at the level (−1/−2), 1.03 eV above the valence-band top and 1.15 eV below the conduction-band bottom. That isn't among the levels above, since the state at a charge of −1 misses being stable by 0.11 eV where it comes nearest. In that state, with one unpaired electron and 49% of the atoms' spin on one Hg, one Hg atom nearby moves 2.6 Å, into the empty site (so that the vacancy is then on that atom's site), and then has 5 I at 2.95 to 3.46 Å.", "At a charge of +2 at least one starting structure didn't settle, or rearranged the whole cell, and is left out.", "These further numbers aren't settled. A state at a charge of +2 isn't counted, since the whole cell rearranged. If it is counted, then by r²SCAN+rVV10's own states, at +2, +1, 0, −1, −2, −3 and −4, (+2/0) lies 0.57 eV above the valence-band top.", "The remaining notes are on the crystal's structure and ground state.", "In our tests on crystals of molecules, so narrow a gap in r²SCAN+rVV10 was typically 25 to 40% narrower than HSE06's, which may itself be too narrow."], "on_the_method": {"known_error": "This sort of defect wasn't checked systematically, but donors' levels deeper than 0.1 eV were 0.4 eV from measured ones on average, and anion vacancies' 0.6 eV; formation energies were 0.5 eV off for Schottky and Frenkel pairs, nearly all in halides, and a like calculation of neutral oxygen vacancies was 0.8 eV off."}}, "run_times": {"this_property": ["Our DFT code, r²SCAN single point, 2 runs (4 atoms): 5 s (75 k-points) and 8 s (256 k-points) on 4 vCPUs (AMD EPYC).", "Our DFT code, r²SCAN single point with band energies, 6 runs (4 atoms): from 6 s (75 k-points, bands at 24 k-points) to 9 s (147 k-points, bands at 4 k-points) on 4 vCPUs, summing to 42 s.", "Our DFT code, HSE06 single point with band energies (4 atoms, 75 k-points, bands at 4 k-points): 26 s on 16 vCPUs (AMD EPYC).", "Our DFT code, r²SCAN DFPT Γ-point phonons, permittivity and Born charges with their ground state (4 atoms, 147 k-points, further k-points of its own for the field's response): 2.0 min on 4 vCPUs (Intel Xeon).", "pydefect, finite-size charge corrections, 25 runs: 2 to 3 s each on 4 vCPUs, summing to 57 s.", "Its runs, timed or not, include those on the perfect crystal, and any on an element, but not those behind its hull of competing phases."]}}